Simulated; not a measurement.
{"material": "amorphous Si₈₇Li₁₃ oxide", "family": "silicate glasses and oxynitrides", "design": {"base": "Si", "second": "Li", "second_percent": 13, "third": null, "third_percent": 0, "fourth": null, "fourth_percent": 0, "nitrogen": 0}, "nominal_atomic_percent": {"Li": 4.63, "O": 64.35, "Si": 31.02}, "method": "The learned potential PET-MAD-S 1.6 cooled 6 melts of about 100 atoms (starting temperature 4200 to 4500 K) at 120 K/ps, with its pressure corrected to DFT's, to 45% of their starting temperature, and then to 300 K in a few ps. r²SCAN+rVV10 then relaxed each glass's atoms and volume at 0 K. Springs kept the hot anions from pairing. So fast a quench leaves more disorder than a real glass has, and the composition may really crystallise or unmix. VASP then calculated the cells in r²SCAN+rVV10 at one k-point, without spin. A cell counts as relaxed if no force is over 0.15 eV/Å. A learned potential proposes how the ions follow a strain or a field, and directions in which it slides are pinned. That can leave one cell's modulus a fifth too high. The moduli are Voigt's averages, an upper bound. Neighbours are counted within 1.32 times the cation's usual distance to its three nearest anions, and their means are over the cations. The mean bond length averages each kind of bond's median. The formation energy is from the elements' crystals and molecules, whose runs had their own cutoff and k-meshes, with no correction. The electrons' responses are plain r²SCAN's. The spectrum is of independent electrons on a finer mesh, with the empty bands raised by HSE06's shift. Tauc's line is fitted where α is 30,000 to 200,000 per cm, and no gap is given where it ends well below the cells' lowest transitions. The index is at 633 nm, from ε∞ in a finite field, with that spectrum's dispersion.", "check_against_measurements": {"summary": "Against measurements on dense films and bulk glasses of oxides and oxynitrides, this method's mean error, and its root-mean-square error in a change, were: density 1% low and 5% (45 cases); Young's modulus 18% low and 21% (29 cases); index 1% high and 3% (34 cases); dielectric constant κ 3% low and 37% (76 cases); Tauc gap 13% low and 23% (31 cases, and 1 with no value). Over amorphous materials of all sorts, they were 1% high and 2% for 50 bond lengths, and 1% high and 13% for 53 coordination numbers. No formation energy or thermal conductivity was compared.", "properties": {"density": {"bar": "met", "least_change_taken_as_resolved": "12%"}, "Young's modulus": {"bar": "missed, with an error in a change of 21% (23% among films), against a bar of 11% and 64% for predicting no change", "least_change_taken_as_resolved": "26%"}, "refractive index": {"bar": "missed, with an error in a change of 4.1% among films, against a bar of 3.5% and 19% for predicting no change", "least_change_taken_as_resolved": "7%"}, "dielectric constant κ": {"bar": "missed, with an error in a change of 37% (45% among films), against a bar of 15% and 90% for predicting no change", "least_change_taken_as_resolved": "45%"}, "Tauc gap": {"bar": "missed, with an error in a change of 23%, against a bar of 9% and 39% for predicting no change", "least_change_taken_as_resolved": "26%"}, "mean bond length": {"bar": "missed, with an error in a change of 2.7% among films, against a bar of 2% and 22% for predicting no change", "least_change_taken_as_resolved": "4%"}, "mean coordination number": {"bar": "missed, with an error in a change of 13% (15% among films), against a bar of 10% and 69% for predicting no change", "least_change_taken_as_resolved": "17%"}}}, "density_g_per_cm3": {"mean": 2.242, "standard_error": 0.025, "cells": 6}, "youngs_modulus_gpa": {"mean": 64.901, "standard_error": 3.825, "cells": 6}, "refractive_index": {"mean": 1.483, "standard_error": 0.006, "cells": 4}, "static_dielectric_constant": {"mean": 4.432, "standard_error": 0.054, "cells": 4}, "tauc_gap_ev": {"mean": 7.467, "standard_error": 0.073, "cells": 4}, "mean_coordination": {"mean": 3.897, "standard_error": 0.02, "cells": 6}, "mean_bond_length_angstrom": {"mean": 1.658, "standard_error": 0.005, "cells": 6}, "formation_energy_ev_per_atom": {"mean": -2.929, "standard_error": 0.007, "cells": 6}, "reuss_lower_bound_on_youngs_modulus_gpa": 53.86, "neighbours": {"Li": {"O": {"number": 3.179, "median_distance_angstrom": 1.983}}, "O": {"Li": {"number": 0.231, "median_distance_angstrom": 1.983}, "Si": {"number": 1.93, "median_distance_angstrom": 1.619}}, "Si": {"O": {"number": 4.005, "median_distance_angstrom": 1.619}}}, "spectrum": {"note": "Near and below the gap it includes the defect states that so fast a quench leaves.", "photon_energy_ev": [6.5, 7.0, 7.5, 8.0, 8.5, 9.0, 9.5, 10.0, 10.5], "epsilon_2": [0.019, 0.036, 0.054, 0.087, 0.183, 0.359, 0.607, 0.863, 1.173]}, "notes_on_the_results": {"remarks": ["HSE06's highest filled and lowest empty levels at Γ, which may be a defect's, lie 5.70, 6.30, 4.53, 5.48 eV apart in the cells. It puts the six levels on each side of the gap 1.07 eV further apart, on average, than r²SCAN does.", "Tauc's line is fitted to the cells' mean r²SCAN spectrum of independent electrons, raised by that much, where α is 30,000 to 200,000 cm⁻¹. α first reaches 10,000 cm⁻¹ at 7.20 eV and 100,000 cm⁻¹ at 9.10 eV.", "The cells' own indices are 1.472, 1.488, 1.497, 1.474, and those cells' mean density is 2.268 g/cm³."]}, "run_times": ["melt and quench on the learned potential PET-MAD-S 1.6 (with VASP's single points, to correct its pressure), 6 runs (99 to 102 atoms): 6,910 to 7,664 s each on 4 vCPUs (AMD EPYC).", "r²SCAN+rVV10 relaxation in VASP, 6 runs (99 to 102 atoms): 218 to 814 s each on 16 vCPUs (AMD EPYC, Intel Xeon).", "r²SCAN response to a field in VASP, 4 runs (99 to 102 atoms): 587 to 1,632 s each on 16 vCPUs (AMD EPYC, Intel Xeon).", "r²SCAN response to a field in VASP (again, by damped steps, as the Born charges had missed their sum rule), 4 runs (99 to 102 atoms): 916 to 2,274 s each on 16 vCPUs (AMD EPYC, Intel Xeon).", "r²SCAN+rVV10 force constants in VASP, 4 runs (99 to 102 atoms): 492 to 1,027 s each on 16 vCPUs (AMD EPYC, Intel Xeon).", "r²SCAN+rVV10 elastic constants in VASP, 6 runs (99 to 102 atoms): 599 to 1,128 s each on 16 vCPUs (AMD EPYC, Intel Xeon).", "HSE06 levels in VASP, 4 runs (99 to 102 atoms): 113 to 153 s each on 16 vCPUs (AMD EPYC, Intel Xeon).", "r²SCAN optical spectrum in VASP, 4 runs (99 to 102 atoms): 320 to 1,031 s each on 16 vCPUs (AMD EPYC, Intel Xeon)."]}